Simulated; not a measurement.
{"step": "WH* + H* → W* + H2*", "face": "W(110)", "about": "Part of a network of reactions for the thermal atomic layer deposition of W on itself. The slab was cut from the crystal at rev-vdW-DF2's lattice (a = 3.172 Å), and is 6.7 Å thick, with its lowest 50% of atoms held. In rev-vdW-DF2's tests of this slab with Cl, CO and an adatom, a finer k-mesh than the energies' moved an energy of adsorption by up to 0.04 eV (2.1%), a wider cell (where the site was the same) by 0.010 eV (0.5%), and more held layers by 0.02 eV (0.8%), where the percentages are of those energies' mean size.", "method": "Plane-wave PAW DFT in our DFT code. rev-vdW-DF2 made the structures and vibrations, from starts that learned potentials proposed, and r²SCAN+rVV10, optB88-vdW and RPBE are single points on those structures. optB88-vdW is close kin to rev-vdW-DF2, so their agreement shows little, and RPBE has no dispersion, so it binds large fragments too weakly. A star marks what is adsorbed. Each fragment is alone in its cell on a clean face, where a film that grows is crowded and rough. Energies are electronic, with no zero-point energy unless they say so. The slab is W64, with its lowest 32 atoms held, in a cell of 1.14 nm² by 22.5 Å, with a dipole correction. Its k-mesh is 3×3 for structures and 3×3 for energies, which are extrapolated from a Gaussian smearing of 0.2 eV. Each energy had a search for lower electronic states. rev-vdW-DF2's also tested for a magnet, and the other methods have spin only where it found one. Reactants and products are each at their lowest found, and apart, from runs that aren't among those timed here. For a metal complex that any cycle doses, a whole silane, H2, O2, O3 and N2O, that is only among the forms in which it lands from the gas.", "search": "The learned potential PET-MAD began 36 scans and 80 guesses with the bonds half made, and refined the lowest.", "known_errors": ["Against 9 binding energies of H, O and small molecules on Ru, Rh and Ir, derived from measurements, the mean absolute error was 0.33 eV (29% of the mean size) in rev-vdW-DF2, 0.49 (43%) in r²SCAN+rVV10, 0.33 (29%) in optB88-vdW and 0.29 (25%) in RPBE. In rev-vdW-DF2, all of them were too strong. RPBE's error is mostly that of NH₃ and two alkanes, which it binds too weakly or not at all. In rev-vdW-DF2, 7 differences between them of over 0.2 eV (0.61 on average) were 25% off, and 100% had the right sign. So rev-vdW-DF2 missed our pass mark (0.2 eV and 25%, with differences under 50% off and 85% right in sign). Trends between faces are barely tested. No measured case had a halogen, a precursor or a large ligand, or was on Mo or a compound.", "In all 26 whole reactions that were checked against tabulated enthalpies (of metal halides, carbonyls and RuO₄), all four methods put the way from the gaseous precursor to the film too far uphill, by a mean 1.6 to 1.9 eV a molecule (47% to 57% of the mean size). Their spread doesn't show this error, and how it's shared among the steps is unknown.", "A random 162 steps were searched again on PET-MAD alone, about three times as hard and from another seed. In rev-vdW-DF2 its top was over 0.1 eV lower (about 14% of a typical barrier) in 24, and that much higher in 11. Only 10 of the lower ones were converged saddles that lead to the products, and those were at most 0.5 eV lower.", "As a test of the program alone, VASP made r²SCAN+rVV10 single points on the same structures for 1099 steps of smaller fragments without spin. Its barriers differed from our DFT code's by a mean 0.004 eV (0.6% of their mean size), and by at most 0.03."], "outcome": "Its barrier is unknown, which doesn't show that the step is slow. The search with the potential found no path from these reactants to these products.", "reaction_energy_eV": {"rev-vdW-DF2": 0.77, "r²SCAN+rVV10": 0.85, "optB88-vdW": 0.76, "RPBE": 0.74, "range": "0.11 eV, 14% of their mean size (0.09 eV without RPBE)", "signs": "agree"}, "run_times": ["a search for a fragment's poses with the learned potential PET-MAD (66 atoms): 81 s on 16 vCPUs (Intel Xeon).", "a search for a step's saddles with the learned potential PET-MAD (67 atoms): 1,507 s on 16 vCPUs (Intel Xeon)."]}